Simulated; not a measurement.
{"material": "amorphous SiO₂/largely crystalline HfO₂ with an oxide layer of 75% Mg and 25% Ca", "family": "dipole layers between amorphous silica and largely crystalline hafnia", "design": {"dopant": "Mg", "codopant": "Ca", "share": 25}, "added_cations_1e14_per_cm2": {"Ca": 1.81, "Mg": 5.44}, "method": "Learned potentials made this structure. NEP89 quenched the two films, and PET-MAD relaxed them, and then, with every mass set to 25 u, melted the middle of the stack at 5000 K, held it at 3200 K for 4.5 ps, cooled it to 1400 K in 9 ps and then to 100 K, and relaxed it. r²SCAN at 500 eV (PAW, Γ point, dipole correction) then relaxed it for up to 12 steps, towards 0.12 eV/Å. Atoms tagged 0 stayed where the potentials put them, and those tagged 2 moved as one body. The undoped stacks' and crystalline oxides' values were calculated beforehand in the DFT code, with the same PAW files. A threshold shift is the vacuum step of a blank, which is the same stack with a layer of HfO₂, less this stack's.", "check_against_measurements": "This method missed its check: for six elements, differences between mean shifts were 0.32 V off, where 0.25 was allowed and predicting no change gives 0.44. That supports a large change's direction, and not its size. The other quantities are unchecked. No measured shift was compared for Ca.", "limits": "There is no silicon channel, gate metal or fixed charge, and the layer was put at the interface by hand. The potentials have no explicit long-range electrostatics. PET-MAD's energies favour large dipoles more than r²SCAN's do, so it probably exaggerates differences between layers. The slab's free faces can set its gap. The melt's height is fixed by an assumed volume for each oxide, which the added thickness mostly repeats.", "note": "This is one small glass. Its step scatters from glass to glass by 0.6 to 1.2 V, depending on the layer, so only the mean of many is a prediction. A state's shares are as the DFT code divides it among the atoms, and another division would give other shares.", "zero_of_the_shifts": "The blank only adds HfO₂ to HfO₂, which should shift nothing, yet its vacuum step lies 0.26 ± 0.05 V from that of the stack with no layer, for an unknown cause. So the zero of these shifts is unsure by about that much, and those from the blank were mostly more negative than the measured ones.", "threshold_shift_of_all_cells_V": {"mean": -0.391, "standard_error": 0.074, "cells": 128, "mean_from_the_stack_with_no_layer": -0.126}, "r2SCAN": {"vacuum_step_hafnia_less_silica_eV": -1.402, "slab_gap_eV": 3.98, "highest_filled_state_shares": {"Si": 0.0, "O": 0.94, "Hf": 0.02, "Mg": 0.02, "Ca": 0.01}, "lowest_empty_state_shares": {"Si": 0.0, "O": 0.4, "Hf": 0.6, "Mg": 0.0, "Ca": 0.0}, "threshold_shift_V": -0.214, "largest_force_left_eV_per_angstrom": 0.085, "dopants": {"Ca": {"effective_coordination_number": 4.79, "oxygen_bond_angstrom": 2.311, "share_of_its_oxygens_on_Si": 0.36, "share_of_its_oxygens_on_Hf": 0.82}, "Mg": {"effective_coordination_number": 4.51, "oxygen_bond_angstrom": 2.022, "share_of_its_oxygens_on_Si": 0.3, "share_of_its_oxygens_on_Hf": 0.74}}, "Si_O_Si_bridges": 43, "oxygens_on_one_Si": 10, "O_O_bonds": 0}, "structure_from_the_learned_potentials": {"cell_angstrom": [10.5, 10.5, 28.0], "elements": "Si O Si O O O O O O Si O O O O Si Si O Si O Si O O O O Si O Si Si O O Si O O Si Si Si O O O Si O Si O O O Si Si Si Si O O O O O O O O O O O Si Si O O Si O O Si O O O O Hf O O O O O O O O O O O Hf Hf Hf O Hf O O O O O Hf Hf O O Hf O Hf O O O Hf O O O O Hf Hf O O Hf O O O O Hf Hf O O Hf Hf O O Hf O O Hf O O O Hf Hf O O O Hf O Hf O Hf O Mg Ca Mg O Mg Ca O Mg Mg Mg O O O O O O", "tags": "1110101011001010111000011000011000001001101011011110011011100010000111001111212221121112122211122121222212112221222121112112111221111221122122221111111111111111", "positions_angstrom": [[3.22, 9.867, 11.496], [10.398, 1.283, 10.357], [0.223, 6.564, 13.477], [9.895, 1.526, 6.127], [6.302, 3.406, 12.613], [2.95, 8.216, 5.404], [4.01, 8.925, 12.488], [3.954, 6.67, 8.829], [4.064, 8.356, 15.74], [1.279, 0.179, 13.562], [7.539, 0.433, 5.358], [5.524, 9.154, 5.329], [0.877, 6.913, 11.921], [8.316, 4.594, 7.77], [6.955, 8.938, 10.841], [4.426, 3.384, 8.652], [3.482, 3.282, 12.674], [7.206, 4.459, 8.912], [2.058, 2.574, 10.387], [0.412, 2.685, 6.669], [1.203, 8.597, 7.316], [1.874, 0.763, 8.294], [1.94, 2.366, 6.253], [7.094, 5.916, 9.603], [8.193, 6.227, 10.714], [10.326, 4.081, 6.104], [7.068, 9.426, 5.8], [8.041, 10.284, 8.399], [0.317, 2.795, 8.298], [5.661, 8.412, 9.998], [9.862, 1.458, 11.879], [9.375, 7.399, 7.35], [2.1, 6.208, 6.899], [9.219, 7.242, 5.732], [4.06, 9.236, 6.059], [2.875, 1.327, 7.104], [0.541, 1.616, 13.044], [3.12, 4.274, 8.324], [8.546, 5.795, 5.407], [7.592, 3.606, 11.733], [6.852, 9.232, 12.426], [1.636, 7.568, 6.126], [8.137, 7.798, 10.936], [5.764, 4.244, 8.299], [7.568, 3.414, 10.112], [3.446, 2.492, 11.281], [8.265, 1.59, 6.235], [4.287, 8.268, 9.116], [0.466, 6.702, 10.349], [4.557, 3.068, 10.228], [7.579, 10.144, 9.928], [0.289, 7.352, 5.2], [3.415, 0.221, 6.06], [9.666, 5.779, 10.251], [3.171, 9.069, 10.036], [9.588, 9.929, 8.063], [7.946, 5.23, 11.983], [3.723, 0.883, 11.395], [0.163, 9.878, 14.528], [7.849, 1.303, 7.814], [10.303, 8.498, 8.113], [2.657, 5.803, 8.373], [1.612, 5.927, 9.577], [7.112, 9.356, 7.432], [8.732, 4.411, 6.226], [4.313, 8.902, 7.61], [8.168, 8.371, 5.198], [1.071, 1.818, 9.348], [1.662, 9.82, 12.175], [0.14, 8.113, 9.643], [4.19, 2.051, 7.75], [7.878, 3.098, 5.733], [4.011, 9.691, 17.141], [2.816, 3.425, 17.697], [0.761, 0.465, 19.147], [9.503, 5.386, 17.294], [0.751, 4.175, 22.801], [4.125, 4.466, 15.296], [4.253, 4.176, 22.801], [0.752, 9.425, 22.802], [9.504, 1.766, 20.792], [4.483, 8.349, 18.582], [10.204, 5.08, 13.604], [7.753, 9.424, 22.801], [8.617, 9.262, 13.627], [4.95, 4.777, 13.558], [6.057, 7.02, 18.662], [4.254, 9.424, 22.801], [2.664, 7.113, 18.671], [6.003, 9.741, 20.982], [6.001, 1.768, 20.792], [9.504, 9.741, 20.981], [7.77, 0.473, 19.147], [9.106, 0.139, 12.302], [0.98, 4.506, 17.364], [2.502, 8.274, 22.372], [4.249, 6.984, 22.739], [0.814, 6.109, 19.088], [9.504, 3.024, 22.374], [2.127, 8.769, 17.697], [4.253, 5.609, 21.271], [7.755, 4.175, 22.802], [7.755, 6.982, 22.742], [4.254, 1.734, 22.748], [9.363, 6.956, 18.553], [2.502, 4.493, 20.983], [10.084, 8.3, 17.265], [4.25, 5.803, 19.135], [9.504, 4.488, 20.979], [6.003, 3.024, 22.375], [9.504, 8.273, 22.372], [0.818, 3.502, 15.713], [0.753, 6.982, 22.745], [4.254, 0.362, 21.276], [2.497, 7.02, 20.788], [2.492, 5.949, 17.036], [0.754, 1.734, 22.747], [1.426, 7.139, 14.358], [7.541, 4.424, 17.119], [0.643, 9.814, 16.661], [2.505, 1.772, 20.793], [5.86, 0.175, 17.164], [9.513, 1.584, 18.685], [2.503, 3.026, 22.376], [2.421, 0.646, 16.99], [4.195, 0.875, 19.089], [2.337, 1.779, 18.666], [6.004, 4.492, 20.983], [6.004, 7.017, 20.79], [6.108, 1.618, 18.554], [7.708, 5.729, 19.153], [8.064, 2.866, 18.27], [7.643, 8.161, 18.251], [7.754, 0.359, 21.274], [0.752, 5.611, 21.272], [2.549, 0.514, 14.406], [5.755, 3.25, 17.52], [7.753, 1.732, 22.744], [0.754, 0.361, 21.275], [9.301, 7.377, 13.628], [7.755, 5.608, 21.272], [9.506, 7.017, 20.79], [6.003, 8.274, 22.371], [2.504, 9.745, 20.984], [9.889, 3.391, 14.435], [2.798, 2.61, 15.054], [8.186, 5.606, 14.002], [8.177, 4.047, 15.292], [2.572, 7.657, 12.776], [5.507, 8.186, 14.019], [6.06, 5.85, 17.068], [4.351, 4.625, 17.296], [7.759, 9.771, 17.095], [3.12, 6.556, 15.269], [9.546, 0.478, 16.996], [7.554, 9.339, 15.178], [8.93, 2.772, 12.241], [0.503, 3.0, 18.629], [3.807, 6.354, 13.355], [6.354, 6.089, 14.03]]}, "structure_after_r2SCAN": {"cell_angstrom": [10.5, 10.5, 28.0], "elements": "Si O Si O O O O O O Si O O O O Si Si O Si O Si O O O O Si O Si Si O O Si O O Si Si Si O O O Si O Si O O O Si Si Si Si O O O O O O O O O O O Si Si O O Si O O Si O O O O Hf O O O O O O O O O O O Hf Hf Hf O Hf O O O O O Hf Hf O O Hf O Hf O O O Hf O O O O Hf Hf O O Hf O O O O Hf Hf O O Hf Hf O O Hf O O Hf O O O Hf Hf O O O Hf O Hf O Hf O Mg Ca Mg O Mg Ca O Mg Mg Mg O O O O O O", "tags": "1110101011001010111000011000011000001001101011011110011011100010000111001111212221121112122211122121222212112221222121112112111221111221122122221111111111111111", "positions_angstrom": [[3.146, 9.73, 11.434], [10.361, 1.172, 10.286], [0.175, 6.371, 13.446], [9.895, 1.526, 6.127], [6.284, 3.242, 12.485], [2.95, 8.216, 5.404], [3.923, 8.759, 12.413], [3.954, 6.67, 8.829], [3.969, 7.946, 15.586], [1.208, -0.04, 13.453], [7.539, 0.433, 5.358], [5.524, 9.154, 5.329], [0.809, 6.787, 11.907], [8.316, 4.594, 7.77], [6.925, 8.891, 10.813], [4.426, 3.384, 8.652], [3.462, 3.05, 12.643], [7.209, 4.429, 8.901], [2.014, 2.5, 10.394], [0.412, 2.685, 6.669], [1.203, 8.597, 7.316], [1.874, 0.763, 8.294], [1.94, 2.366, 6.253], [7.063, 5.86, 9.637], [8.177, 6.152, 10.734], [10.326, 4.081, 6.104], [7.068, 9.426, 5.8], [8.041, 10.284, 8.399], [0.317, 2.795, 8.298], [5.652, 8.379, 9.954], [9.811, 1.28, 11.802], [9.375, 7.399, 7.35], [2.1, 6.208, 6.899], [9.219, 7.242, 5.732], [4.06, 9.236, 6.059], [2.875, 1.327, 7.104], [0.472, 1.412, 12.981], [3.12, 4.274, 8.324], [8.546, 5.795, 5.407], [7.597, 3.476, 11.658], [6.751, 9.169, 12.384], [1.636, 7.568, 6.126], [8.098, 7.727, 10.992], [5.764, 4.244, 8.299], [7.584, 3.331, 10.038], [3.424, 2.333, 11.22], [8.265, 1.59, 6.235], [4.277, 8.248, 9.09], [0.427, 6.661, 10.323], [4.526, 3.002, 10.214], [7.58, 10.09, 9.919], [0.289, 7.352, 5.2], [3.415, 0.221, 6.06], [9.632, 5.739, 10.197], [3.114, 8.986, 9.962], [9.588, 9.929, 8.063], [7.969, 5.086, 11.952], [3.697, 0.729, 11.28], [0.114, 9.606, 14.385], [7.849, 1.303, 7.814], [10.303, 8.498, 8.113], [2.657, 5.803, 8.373], [1.595, 5.921, 9.556], [7.112, 9.356, 7.432], [8.732, 4.411, 6.226], [4.313, 8.902, 7.61], [8.168, 8.371, 5.198], [1.039, 1.777, 9.33], [1.571, 9.668, 12.031], [0.101, 8.089, 9.647], [4.19, 2.051, 7.75], [7.878, 3.098, 5.733], [3.898, 9.211, 17.035], [2.718, 2.89, 17.456], [0.646, -0.101, 18.918], [9.402, 4.852, 17.1], [0.64, 3.588, 22.584], [4.063, 4.194, 15.146], [4.142, 3.589, 22.584], [0.641, 8.838, 22.584], [9.393, 1.179, 20.575], [4.386, 7.788, 18.403], [10.187, 4.88, 13.599], [7.642, 8.836, 22.584], [8.559, 9.038, 13.511], [4.913, 4.554, 13.432], [5.967, 6.488, 18.465], [4.143, 8.837, 22.584], [2.569, 6.574, 18.485], [5.892, 9.154, 20.764], [5.89, 1.181, 20.575], [9.393, 9.154, 20.764], [7.665, -0.08, 18.938], [9.033, -0.019, 12.225], [0.876, 3.996, 17.19], [2.391, 7.687, 22.155], [4.138, 6.397, 22.522], [0.709, 5.536, 18.898], [9.393, 2.437, 22.157], [2.035, 8.259, 17.591], [4.142, 5.022, 21.054], [7.644, 3.588, 22.585], [7.644, 6.396, 22.525], [4.143, 1.147, 22.531], [9.268, 6.399, 18.36], [2.392, 3.906, 20.766], [10.012, 7.735, 17.088], [4.151, 5.238, 18.927], [9.393, 3.901, 20.762], [5.892, 2.437, 22.158], [9.393, 7.686, 22.156], [0.705, 3.045, 15.53], [0.642, 6.395, 22.528], [4.143, -0.225, 21.059], [2.386, 6.433, 20.571], [2.362, 5.454, 16.848], [0.643, 1.146, 22.53], [1.371, 6.953, 14.34], [7.421, 3.906, 16.928], [0.55, 9.282, 16.535], [2.394, 1.184, 20.576], [5.762, -0.353, 16.995], [9.402, 1.052, 18.48], [2.392, 2.439, 22.159], [2.293, 0.109, 16.794], [4.076, 0.322, 18.871], [2.216, 1.253, 18.447], [5.893, 3.905, 20.766], [5.893, 6.43, 20.572], [6.01, 1.095, 18.348], [7.599, 5.151, 18.938], [7.939, 2.299, 18.025], [7.56, 7.612, 18.079], [7.643, -0.228, 21.057], [0.642, 5.024, 21.055], [2.537, 0.267, 14.204], [5.63, 2.718, 17.307], [7.642, 1.146, 22.526], [0.644, -0.226, 21.058], [9.242, 7.159, 13.578], [7.644, 5.021, 21.055], [9.395, 6.43, 20.573], [5.892, 7.687, 22.154], [2.393, 9.158, 20.767], [9.809, 3.103, 14.221], [2.758, 2.324, 14.879], [8.135, 5.394, 13.999], [8.058, 3.68, 15.085], [2.526, 7.484, 12.756], [5.451, 7.964, 13.898], [5.972, 5.34, 16.873], [4.254, 4.13, 17.13], [7.661, 9.265, 16.977], [3.054, 6.156, 15.133], [9.442, -0.07, 16.826], [7.489, 8.988, 15.045], [8.92, 2.623, 12.171], [0.404, 2.454, 18.429], [3.719, 6.084, 13.187], [6.3, 5.884, 13.912]]}, "run_times": ["melt and quench of 2 cells with the learned potential PET-MAD, 64 runs (160 atoms): 2,763 to 6,867 s each on 4 vCPUs (AMD EPYC).", "r²SCAN relaxation, 128 runs (160 atoms): 96 to 1,149 s each on 16 vCPUs (AMD EPYC, Intel Xeon).", "HSE06 single point, 4 runs (160 atoms): 396 to 776 s each on 16 vCPUs (AMD EPYC, Intel Xeon)."]}